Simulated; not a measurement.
{"formula": "LaTeF", "space_group": "P6_3/mmc", "property": "Seebeck coefficient against doping and temperature", "of": {"carriers": "electrons"}, "method": {"name": "Boltzmann equation at a constant relaxation time, on r²SCAN's bands with spin–orbit coupling", "program": "The DFT code and BoltzTraP2 26.3.1", "known_error": "In our only tests with gaps over 1 eV in r²SCAN, on three oxides and TiCoSb, whose gaps reach 2.2 eV, it fell short of all 14 measured coefficients, typically by a third. Our checks add no k-points between the lines that a note describes, so a value can occasionally be off by several times what they show, above all where many bands cross near an edge, as in a supercell."}, "notes": ["Each mass is that of one parabolic band with as many electrons and the same conductivity or Seebeck coefficient.", "The values without an axis are for grains of all orientations side by side.", "While one sign of carrier conducts, the coefficient depends on how the relaxation time changes with energy, and not on its length. The second set of values has scattering in proportion to the density of states, which in doped crystals missed measurements by more, nearly always falling short, and sometimes had the wrong sign.", "Doping only moves the Fermi level in the static crystal's bands, which is crude at 10²¹ per cm³. Phonon drag and polarons are left out, and whether the crystal can be so doped or so heated isn't calculated.", "The remaining notes are on the crystal's structure and ground state.", "The gap in r²SCAN is typically 20 to 30% too narrow, by our tests.", "With spin–orbit coupling a gap in r²SCAN is usually too narrow, so it needn't be nearer the real one than the gap without."], "caution": "Some of these results are doubtful; see the notes after them.", "structure": {"cell": {"a": 4.312, "c": 9.073}, "sites": [["La", "2c", "1/3", "2/3", 0.25], ["Te", "2a", 0, 0, 0], ["F", "2d", "1/3", "2/3", 0.75]], "relaxed_in": "r²SCAN", "starting_structure": "a calculated one, made by putting other elements into a structure from the Materials Project or the Crystallography Open Database and relaxing it with the learned potential PET-OMat"}, "values": {"net_doping_per_cm3": [1e+18, 1e+19, 1e+20, 1e+21], "seebeck_coefficient_microvolt_per_K": {"300 K": [-357, -173, -54, null], "600 K": [-453, -261, -104, null], "900 K": [-512, -322, -152, null]}, "seebeck_coefficient_with_scattering_by_density_of_states_microvolt_per_K": {"300 K": [-305, -125, -22, null], "600 K": [-393, -201, -50, null], "900 K": [-444, -252, -80, null]}, "seebeck_coefficient_by_axis_microvolt_per_K": {"a": {"300 K": [-355, -171, -52, null], "600 K": [-450, -257, -99, null], "900 K": [-504, -315, -144, null]}, "c": {"300 K": [-360, -176, -57, null], "600 K": [-458, -266, -110, null], "900 K": [-522, -330, -162, null]}}, "conductivity_over_relaxation_time_1e18_per_ohm_m_s": {"300 K": [0.077, 0.74, 6.0, null], "600 K": [0.068, 0.67, 5.7, null], "900 K": [0.061, 0.59, 5.2, null]}, "conductivity_over_relaxation_time_by_axis_1e18_per_ohm_m_s": {"a": {"300 K": [0.068, 0.66, 5.1, null], "600 K": [0.06, 0.58, 4.8, null], "900 K": [0.052, 0.5, 4.3, null]}, "c": {"300 K": [0.094, 0.91, 7.8, null], "600 K": [0.086, 0.85, 7.5, null], "900 K": [0.079, 0.77, 7.0, null]}}, "undoped_seebeck_coefficient_microvolt_per_K": {"600 K": -216, "900 K": -165}, "undoped_seebeck_coefficient_with_scattering_by_density_of_states_microvolt_per_K": {"600 K": -472, "900 K": -365}, "undoped_seebeck_coefficient_by_axis_microvolt_per_K": {"a": {"600 K": -52, "900 K": -49}, "c": {"600 K": -543, "900 K": -376}}, "undoped_conductivity_over_relaxation_time_1e18_per_ohm_m_s": {"600 K": 0.00014, "900 K": 0.0068}, "undoped_conductivity_over_relaxation_time_by_axis_1e18_per_ohm_m_s": {"a": {"600 K": 0.00014, "900 K": 0.0066}, "c": {"600 K": 0.00014, "900 K": 0.0073}}, "undoped_carriers_of_each_sign_per_cm3": {"600 K": 1300000000000000.0, "900 K": 7.1e+16}, "fermi_level_above_the_conduction_band_bottom_eV": {"300 K": [-0.04, 0.03, 0.19, null], "600 K": [-0.14, -0.01, 0.18, null], "900 K": [-0.27, -0.09, 0.14, null]}, "conductivity_mass_in_electron_masses": {"300 K": [0.37, 0.38, 0.47, null], "600 K": [0.41, 0.42, 0.49, null], "900 K": [0.47, 0.47, 0.54, null]}, "seebeck_mass_in_electron_masses": {"300 K": [0.34, 0.35, 0.39, null], "600 K": [0.37, 0.37, 0.41, null], "900 K": [0.4, 0.4, 0.45, null]}, "highest_power_factor_over_relaxation_time_1e10_W_per_m_K2_s": {"300 K": 2.3, "600 K": 8.4, "900 K": 19}, "doping_at_that_power_factor_per_cm3": {"300 K": 2e+19, "600 K": 7e+20, "900 K": 9e+20}, "seebeck_coefficient_at_that_power_factor_microvolt_per_K": {"300 K": -136, "600 K": -58, "900 K": -83}, "with_a_coefficient_of_at_least_100_microvolt_per_K": {"highest_power_factor_over_relaxation_time_1e10_W_per_m_K2_s": {"600 K": 6.3, "900 K": 13}, "doping_at_that_power_factor_per_cm3": {"600 K": 6e+19, "900 K": 3e+20}, "seebeck_coefficient_at_that_power_factor_microvolt_per_K": {"600 K": -136, "900 K": -100}}, "gap_of_these_bands_eV": 1.01}, "ground_state": {"method": "r²SCAN", "program": "dft", "energy_above_hull_meV_per_atom": 9, "magnetic_order": "none"}, "notes_on_the_results": {"notes": ["The bands have a gap of 1.01 eV, against a gap of 1.27 eV without spin–orbit coupling. r²SCAN puts empty f bands too low and filled ones too high, so these results would be unreliable if the narrow f bands of La lay near a band edge, which this calculation doesn't tell.", "Within 0.3 eV of their bottom, the conduction bands have minima at Γ (one valley).", "The sums count the calculated bands' states within 1.2 eV of the band edges, with BoltzTraP2's limit on the Fermi function's argument (fd._FD_XMAX) set to 60. For the second set, our script finds the mean squared velocity at each energy in bins of 0.005 meV, on up to eight randomly shifted k-meshes.", "BoltzTraP2 interpolated the bands from 162 k-points that symmetry leaves distinct, and misses further points near the edges by about 1 meV. The crystal's lattice planes lie up to 9.1 Å apart, so each k-point near a band edge was put on a line of 16 across the zone, at right angles to those planes. As a check, the sums were repeated with lines of half as many, and with a Fourier series that is smoother from one line to the next, each time with other random shifts. That changes the given tables of Seebeck coefficients and conductivities by 2% or less, with a coefficient's size taken as at least 86 μV/K and at most 500.", "The undoped values hang on the gap, and the coefficient above all on the assumption that electrons and holes have the same relaxation time. At 600 and 900 K they hold only for a perfect crystal, since a real one's defects can outnumber so few carriers. At 300 K so few carriers cross the gap that they aren't given.", "A null Seebeck coefficient at one doping is where the Fermi level would lie over 0.5 eV beyond the gap, which wasn't calculated.", "The highest power factor is sought among the dopings of 10¹⁷ to 10²¹ per cm³ that give the coefficient the carriers' own sign, and leave the Fermi level within 0.5 eV of the gap. At 600 and 900 K it is still rising at one of those limits. At 600 and 900 K its coefficient is under 100 μV/K in size, so the carriers' own conduction of heat would leave a poor thermoelectric.", "The remaining notes are on the crystal's structure and ground state.", "The crystal lies 9 meV per atom above another structure of this formula, one from OQMD in space group P-6m2."]}, "run_times": {"this_property": ["r²SCAN+SOC single point with band energies, 2 runs (6 atoms, 81 k-points): 9 s (bands at 38 k-points) and 15 s (bands at 36 k-points) on 16 vCPUs (Intel Xeon).", "r²SCAN+SOC single point with band energies (6 atoms, 81 k-points, bands at 13 k-points): 14 s on 4 vCPUs (Intel Xeon).", "r²SCAN+SOC single point with band energies (6 atoms, 81 k-points, bands at 105 k-points): 90 s on 4 vCPUs (Intel Xeon).", "BoltzTraP2, band interpolation and Boltzmann transport, 3 runs (6 atoms, 8 bands): from 11 s to 12 s (both of those: 162 irreducible k-points) on 4 vCPUs (AMD EPYC), summing to 34 s.", "BoltzTraP2, band interpolation and search for valleys (6 atoms, 8 bands, 63 irreducible k-points): 3 s on 4 vCPUs (AMD EPYC).", "Together these used 16 vCPU-minutes."]}}